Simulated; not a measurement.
{"formula": "Co2PdRhO6", "space_group": "R3", "property": "effective masses", "method": {"name": "r²SCAN+U without spin–orbit coupling or phonons, as the bare bands' conductivity masses, averaged over each edge's carriers at 300 K", "program": "The DFT code and BoltzTraP2 26.3.1"}, "notes": ["A carrier's mass is the harmonic mean over directions.", "The distance to the next band is the least at one k-point, among the states within 0.1 eV of the edge.", "A density-of-states mass is that of one band with both spins which would hold as many carriers.", "The moments are held in their order, which a real crystal may have lost at 300 K. Another order, even of nearly the same energy, can halve or double a heavy mass.", "These masses can depend strongly on the U, and with the same U two codes differed by a quarter in one of our tests. Real carriers in such a crystal may hop as small polarons, which are left out.", "Coordinates of k are in the reciprocal axes of the conventional cell.", "The remaining notes are on the crystal's structure and ground state.", "In our tests on oxides, the gap in r²SCAN with a U missed measured ones by 0.5 eV on average, and was about as often too wide as too narrow.", "r²SCAN+U can choose the wrong magnetic order, or give one to a crystal that really has none."], "caution": "Some of these results are doubtful; see the notes after them.", "values": {"electron_mass_mₑ": 3.2, "electron_masses_by_direction_mₑ": {"in the ab plane": 2.5, "along c": 6.9}, "electron_density_of_states_mass_mₑ": 8.8, "effective_density_of_conduction_states_at_300_K_per_cm3": 6.5e+20, "conduction_bottom_at": "near k = (0.2, 0.38, 0.85)", "distance_to_the_next_conduction_band_of_its_spin_eV": 0.08, "distance_to_the_conduction_bottom_of_the_other_spin_eV": 0.04, "hole_mass_mₑ": 2.3, "hole_masses_by_direction_mₑ": {"in the ab plane": 3.6, "along c": 1.4}, "hole_density_of_states_mass_mₑ": 4.3, "effective_density_of_valence_states_at_300_K_per_cm3": 2.2e+20, "valence_top_at": "near k = (0.21, −0.12, 1.06)", "distance_to_the_next_valence_band_of_its_spin_eV": 0.02, "distance_to_the_valence_top_of_the_other_spin_eV": 0.18}, "structure": {"cell": {"a": 5.053, "c": 13.584}, "sites": [["Co", "3a", 0, 0, 0], ["Co", "3a", 0, 0, 0.4866], ["Pd", "3a", 0, 0, 0.1952], ["Rh", "3a", 0, 0, 0.6893], ["O", "9b", 0.0001, 0.706, 0.0893], ["O", "9b", 0.0128, 0.3653, 0.2632]], "relaxed_in": "r²SCAN+U (U = 2.3 eV on Co)", "starting_structure": "a calculated one from the Alexandria database"}, "ground_state": {"method": "r²SCAN+U", "program": "dft", "energy_above_hull_meV_per_atom": 76, "magnetic_order": "ferromagnetic"}, "notes_on_the_results": {"notes": ["The gap of these bands, 0.84 eV, is well under HSE06's, 1.79, but HSE06 can overstate the gaps of such compounds, so either may be the nearer."], "on_the_method": {"known_error": "We have no test on magnets or on bands as narrow as its electrons', whose masses depend strongly on the functional and the U, and whose real carriers often hop as small polarons."}}, "run_times": {"this_property": ["r²SCAN+U single point with band energies, 6 runs (10 atoms, 8×8×8 k-mesh, spin-polarised): from 17 s (bands at 2 k-points) to 46 s (bands at 320 k-points) on 16 vCPUs (Intel Xeon), summing to 3.2 min.", "BoltzTraP2, band interpolation and Boltzmann transport (10 atoms, 10 bands, 606 irreducible k-points): 11 s on 4 vCPUs (AMD EPYC).", "Together these used 52 vCPU-minutes."]}}